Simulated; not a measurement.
{"formula": "Cu2InGaSe4", "space_group": "I-4", "property": "Bader charges", "method": {"name": "r²SCAN, with Bader's analysis of the density", "program": "our DFT code", "known_error": "In our tests on over 100 crystals, our DFT code's and VASP's mean charges of an element differed by 0.01 e in the median, and by about 0.3 e at most, in perchlorates, where our DFT code's match a calculation with all the electrons."}, "notes": ["A Bader charge is not an oxidation state: in a salt it's usually smaller, and in an alloy it also counts how the atoms share the space.", "Our own script averages the atoms' charges, and gives any maximum of the density on a bond between two like atoms of a non-metal or metalloid to those atoms.", "The remaining notes are on the crystal's structure and ground state.", "r²SCAN puts Cu's and Ag's filled d levels too high, so such a compound's gap is typically 0.6 to 1.1 eV too narrow, and can close."], "values": {"mean_charges_e": {"Cu": 0.42, "In": 1.12, "Ga": 1.05, "Se": -0.75}, "mean_basin_volumes_Å3": {"Cu": 15.5, "In": 20.9, "Ga": 15.0, "Se": 29.6}}, "structure": {"cell": {"a": 5.702, "c": 11.402}, "sites": [["Cu", "2a", 0, 0, 0], ["Cu", "2c", 0, 0.5, 0.25], ["In", "2b", 0, 0, 0.5], ["Ga", "2d", 0, 0.5, 0.75], ["Se", "8g", 0.2337, 0.2356, 0.1309]], "relaxed_in": "r²SCAN", "starting_structure": "a calculated one from the Materials Project"}, "ground_state": {"method": "r²SCAN", "program": "our DFT code", "energy_above_hull_meV_per_atom": 4, "magnetic_order": "none"}, "run_times": {"this_property": ["Our DFT code, r²SCAN single point with Bader charges (8 atoms, 200 k-points): 21 s on 4 vCPUs (AMD EPYC)."]}}